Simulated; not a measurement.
{"formula": "Pb3ZrTi2O9", "space_group": "Pmm2", "property": "surface energy and band edges", "of": {"face": "(0 1 0)", "termination": "half a plane of PbO, with TiO2 at 1.92 Å, PbO at 3.82 Å and ZrO2 at 5.90 Å beneath it as cut"}, "method": {"name": "r²SCAN on a slab, with HSE06 for the band edges that are marked so", "program": "dft", "known_error": "In our tests on ten faces, ionisation energies were on average 0.4 eV off in HSE06 and 0.8 in r²SCAN, and up to 1.1 and 1.7 too low (MgO), and seven faces' affinities 0.3 and 0.4 eV off on average, and up to 0.9 and 1.2; the surface energy is untested."}, "notes": ["The cut leaves half of one plane on each side, and a face that ends in a whole plane can have very different values.", "The cut breaks 17.3 Pb–O (2.47 to 2.84 Å) and 5.8 Ti–O (1.96 Å) bonds per nm², for the two new faces together.", "The slab is bare and stoichiometric. A learned potential (PET-OMat) chose its cut and starting positions, from which r²SCAN relaxed it, with its middle held. A reconstruction may have been missed.", "The remaining notes are on the crystal's structure and ground state.", "The gap in r²SCAN is typically 20 to 30% too narrow, by our tests."], "values": {"surface_energy_J_per_m2": 0.84, "ionisation_energy_eV": 5.32, "electron_affinity_eV": 2.86, "ionisation_energy_hse06_eV": 5.69, "electron_affinity_hse06_eV": 2.3, "gap_at_face_eV": 2.46, "tensile_surface_stress_averaged_over_directions_N_per_m": 1.4, "outer_atoms_move_out_from_slab_middle_A": {"Pb": -0.12, "O": -0.16}}, "structure": {"cell": {"a": 3.965, "b": 11.792, "c": 4.367}, "sites": [["Pb", "1a", 0, 0, 0], ["Pb", "2g", 0, 0.3251, 0.0011], ["Zr", "1d", 0.5, 0.5, 0.5586], ["Ti", "2h", 0.5, 0.1622, 0.5511], ["O", "1b", 0, 0.5, 0.6613], ["O", "1c", 0.5, 0, 0.6529], ["O", "1d", 0.5, 0.5, 0.1114], ["O", "2g", 0, 0.1625, 0.6438], ["O", "2h", 0.5, 0.163, 0.1517], ["O", "2h", 0.5, 0.3231, 0.6486]], "relaxed_in": "r²SCAN", "starting_structure": "a calculated one from the Materials Project", "slab": {"atoms": 60, "thickness_A": 23.6, "surface_cell": {"a": 3.97, "b": 8.73, "gamma": 90.0}}}, "ground_state": {"method": "r²SCAN", "program": "dft", "energy_above_hull_meV_per_atom": 23, "magnetic_order": "none"}, "notes_on_the_results": {"notes": ["The values leave out spin–orbit coupling, which takes the crystal's gap from 2.46 to 2.44 eV, and can move both band edges.", "Another cut of this face gives 0.83 J/m², as the mean of its two sides."]}, "run_times": {"this_property": ["The learned potential PET-OMat, first guess at the structure, which DFT may not use (15 atoms): 14 s on 4 vCPUs (AMD EPYC).", "The learned potential PET-OMat, screening and relaxations of candidate slabs, 4 runs (at most 128 atoms): from 60 s (1 face) to 11 min (12 faces) on 16 vCPUs, summing to 17 min.", "r²SCAN single point, 10 runs (cell with vacuum): from 19 s (45 atoms, 10 k-points) to 2.2 min (150 atoms, 6 k-points) on 16 vCPUs (AMD EPYC), summing to 8.7 min.", "r²SCAN single point, 10 runs: from 15 s (15 atoms, 90 k-points) to 47 s (45 atoms, 6 k-points, cell with vacuum) on 4 vCPUs (AMD EPYC), summing to 4.7 min.", "r²SCAN relaxation in a fixed cell, 8 runs (cell with vacuum): from 12 s (15 atoms, 20 k-points, 7 steps) to 5.8 min (150 atoms, 4 k-points, 16 steps) on 16 vCPUs (AMD EPYC), summing to 13 min.", "r²SCAN single point with band energies, 4 runs (cell with vacuum): from 36 s (30 atoms, 30 k-points, bands at 39 k-points) to 5.6 min (150 atoms, 6 k-points, bands at 14 k-points) on 16 vCPUs (AMD EPYC), summing to 9.3 min.", "r²SCAN single point with band energies, 2 runs (15 atoms, bands at 1 k-point): 11 s (36 k-points) and 16 s (50 k-points) on 4 vCPUs (AMD EPYC).", "HSE06 single point with band energies (15 atoms, 50 k-points, bands at 5 k-points): 18 s on 16 vCPUs (AMD EPYC 9R45).", "HSE06 single point, 3 runs (cell with vacuum): from 69 s (15 atoms, 12 k-points) to 15 min (45 atoms, 6 k-points) on 16 vCPUs (AMD EPYC), summing to 21 min.", "HSE06 single point (90 atoms, 2 k-points, cell with vacuum): 45 min on 32 vCPUs (AMD EPYC).", "Together these used 43 vCPU-hours.", "These runs were for 5 cuts of its faces together."]}}